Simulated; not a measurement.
{"formula": "Ba2MgZn4Ga3", "space_group": "P-4m2", "property": "Bader charges", "method": {"name": "r²SCAN, with Bader's analysis of the density", "program": "our DFT code", "known_error": "In our tests on over 100 crystals, our DFT code's and VASP's mean charges of an element differed by 0.01 e in the median, and by about 0.3 e at most, in perchlorates, where our DFT code's match a calculation with all the electrons."}, "notes": ["Sites are numbered by element in the order of the structure's list, and are given only where an element's atoms differ by 0.05 e or more.", "A Bader charge is not an oxidation state: in a salt it's usually smaller, and in an alloy it also counts how the atoms share the space.", "Our own script averages the atoms' charges, and gives any maximum of the density on a bond between two like atoms of a non-metal or metalloid to those atoms.", "Electrons between the atoms, as in an electride, count as an atom's unless the density has a maximum there."], "caution": "The crystal's structure or ground state is in some doubt; see the notes after the results.", "values": {"mean_charges_e": {"Ba": 1.19, "Mg": 1.34, "Zn": -0.52, "Ga": -0.55}, "charges_of_unlike_sites_e": {"Zn1": -0.16, "Zn2": -0.16, "Zn3": -0.88, "Ga1": -0.67, "Ga2": -0.49}, "mean_basin_volumes_Å3": {"Ba": 26.8, "Mg": 9.0, "Zn": 22.8, "Ga": 24.3}}, "structure": {"cell": {"a": 4.518, "c": 11.101}, "sites": [["Ba", "2g", 0, 0.5, 0.2595], ["Mg", "1a", 0, 0, 0], ["Zn", "1c", 0.5, 0.5, 0.5], ["Zn", "1d", 0, 0, 0.5], ["Zn", "2g", 0, 0.5, 0.8641], ["Ga", "1b", 0.5, 0.5, 0], ["Ga", "2g", 0, 0.5, 0.6233]], "relaxed_in": "r²SCAN", "starting_structure": "a calculated one from the Alexandria database"}, "ground_state": {"method": "r²SCAN", "program": "our DFT code", "energy_above_hull_meV_per_atom": 53, "magnetic_order": "ferromagnetic", "kind_of_order_is_decided_in_this_method": false}, "notes_on_the_results": {"notes": ["The remaining notes are on the crystal's structure and ground state.", "The magnetic order is undecided, since no order with opposed spins was tried. DFT often gives a metal weak moments that the real one lacks, so this one's may not be real."]}, "run_times": {"this_property": ["Our DFT code, r²SCAN single point with Bader charges (10 atoms, 384 k-points, spin-polarised): 49 s on 16 vCPUs (AMD EPYC)."]}}